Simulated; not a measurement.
{"title": "First ligand exchange, on amorphous InGaZnO₄ with 6.9 OH per nm²: Sn(iPr)(NMe₂)₃ binds at O–H and loses NMe₂ as HNMe₂", "sort": "first ligand exchange", "process": "Steps of this sort occur in a precursor's half-cycle of atomic layer deposition. These molecules and this surface are one of many combinations that were calculated for comparison, and need not be a working process.", "equation": "O–H* + Sn(iPr)(NMe₂)₃ → O–Sn(iPr)(NMe₂)₂* + HNMe₂", "notation": "A star marks what is bound to the surface. iPr is isopropyl and NMe₂ is dimethylamido.", "surface": "amorphous InGaZnO₄ with 6.9 OH per nm²", "molecules": ["Sn(iPr)(NMe₂)₃, tris(dimethylamido)(isopropyl)tin", "HNMe₂, dimethylamine"], "series": [{"series": "on several surfaces: Sn(iPr)(NMe₂)₃ binds at X–H and loses NMe₂ as HNMe₂", "what_changes": "the surface", "here": "amorphous InGaZnO₄ with 6.9 OH per nm²"}, {"series": "on amorphous InGaZnO₄ with 6.9 OH per nm²: a precursor of Sn binds at O–H and loses NMe₂ as HNMe₂", "what_changes": "the rest of the precursor", "here": "Sn(iPr)(NMe₂)₃"}], "method": {"slab": "The slab was cut from a glass that the learned potential PET-MAD-S 1.6 quenched from the melt, and that r²SCAN+rVV10 relaxed to zero stress. Its lower part is held, and carries three split water molecules. That potential placed the water, and annealed the slab, and r²SCAN+rVV10 then chose among several forms. This is one patch of 1.2 nm² of one glass, whose sites differ from each other and from other patches'. For this record DFT relaxed all but the 49 held atoms of the slab's 105 (Ga₁₂In₁₂Zn₁₂H₁₄O₅₅), in a periodic cell of 10.83 by 10.76 Å at 88° (1.16 nm²) that is 30 Å high. Any DFT that went into making the slab beforehand, as for its lattice constants, was done in our DFT code, another plane-wave PAW code.", "dft": "Plane-wave PAW DFT in VASP 6.6.1, with a cutoff of 500 eV, the Γ point alone, Gaussian smearing of 0.01 eV and a dipole correction. Each gas is one molecule in a box, at the same cutoff. The PAW datasets are VASP's C_GW_new, Ga_d, H_GW, In_d, N_GW_new, O_GW_new, Sn_d and Zn_GW, whose projectors are applied in real space on slabs. Structures were converged on r²SCAN+rVV10's own forces, to 0.03 eV/Å unless a doubt says otherwise, by our optimiser, in which a learned potential only chooses the next point. Each energy is then a single point from a fresh start, with its total moment held at a whole number. Where a closed shell on a slab had orbitals that polarise easily, or a narrow gap, a start with opposed moments was tried too, and a triplet if that won, if the gap was narrow or, in r²SCAN+rVV10, if one atom had filled and empty levels close together. A molecule with a small gap was tried at other total moments. Other methods began from r²SCAN+rVV10's moments, and on a slab kept an open shell's total. The lowest state is given, and that search can miss a lower one. The values in HSE06-D3(BJ), rev-vdW-DF2 and RPBE are such single points on r²SCAN+rVV10's structures, and not those methods' own minima or saddles. RPBE has no dispersion term, so can put a state that dispersion binds, as it does a large adsorbed molecule, far too high. Short launches in RPBE start each run, seed its spins, and print the charges of r²SCAN+rVV10's orbitals, which they then hold still. Their energies and forces, of which VASP can warn, aren't used.", "search": "Paths were searched with the potential PET-MAD (PET-MAD-S 1.6, learned from r²SCAN without spin), with D3(BJ) added. From 32 choices of reacting atoms it relaxed 224 poses with the bonds half made, tried to climb from 32 of them to saddles, and drove the bonds from 20 other starts, and found 28 paths, repeats included. The choices were of these sorts: at an OH bonded to one Ga, with that group's own hydrogen; at an OH bonded to two Zn, with that group's own hydrogen; at an OH bonded to one Ga and one In, with that group's own hydrogen; at an OH bonded to one Ga, with the proton of a neighbour, an OH bonded to one Ga; at an OH bonded to two Zn, with the proton of a neighbour, an OH bonded to one In and one Zn; at an OH bonded to one Ga, with the proton of a neighbour, an OH bonded to two Zn; at an OH bonded to one Ga and one In, with the proton of a neighbour, an OH bonded to one Ga and one In; at an OH bonded to one Ga and one In, with that group's own hydrogen, from a start that also touches an OH bonded to two Zn; and 3 more. A second learned potential made 192 further searches for saddles and relaxed 200 poses of the adsorbed gas. 7 of the lowest paths were then tried in DFT. The record gives one that runs downhill from the gas if there is one, and otherwise the lowest, preferring those without side reactions. Each saddle has a negative curvature in DFT, and was followed down on both sides. A lower path, or another reaction altogether, may exist. Any barrier between the gas and the path's start wasn't searched for in DFT.", "zero_point_terms": "They are harmonic, from the vibrations of 17 atoms at and around the reacting bonds, with all the others held. Each is for r²SCAN+rVV10's own states, and needn't suit a method whose value is between others. None is given for a value whose free molecule isn't wholly among those atoms. DFT's are from central differences of 0.03 Å, which soften the turning of an X–H, so that a free H₂'s or HF's reads up to about 200i cm⁻¹. "}, "known_errors": ["This sort of step missed our check against measurements. Against 4 measured apparent activation energies, of silanes with silica's OH and of water with Al–CH₃, with zero-point terms added, r²SCAN+rVV10 was off by 0.27 eV on average (31% of their mean size), and too low in 2. On the same structures the error was 0.26 eV (30%) in HSE06-D3(BJ), 0.28 eV (33%) in rev-vdW-DF2, 0.48 eV (56%) in RPBE. Of 5 differences over 0.3 eV between those cases, r²SCAN+rVV10 had the right sign in 3, and was off by 0.45 eV (55%) on average. One reference was measured in supercritical CO₂, and one is our slope through two measured rates. No barrier of a metal precursor, or on a nitride, was checked. As a rough test of energies, one molecule's ligand exchanges in r²SCAN+rVV10 released this share of a whole cycle's measured heat, which includes the film's condensation: 72% for Al₂O₃. These checks, and any counts of repeated searches, are from calculations in our DFT code, another code. On our DFT code's structures for 81 cases, VASP's barriers and energies differed from that code's by a mean 0.016 eV in r²SCAN+rVV10 (1.4% of their mean size), by 0.009 eV or less in HSE06-D3(BJ) and RPBE (under 1%), and by 0.031 eV in rev-vdW-DF2 (3%). In the 38 quickest of 64 cases that were repeated whole, r²SCAN+rVV10's values differed by a median 0.013 eV (1%). But three of those searches ended with another path or site, and had values up to fourfold, or 1.5 eV, apart.", "In 97 random steps of this kind, searched with one potential, a second search with twice the tries found a path more than 0.1 eV lower, or one with no barrier, in 16, where barriers averaged 0.9 eV. Three slower ones hadn't ended, and neither search can find a mechanism that wasn't among its routes.", "In our DFT code, a finer k-mesh moved barriers and reaction energies by under 0.01 eV on average (under 1%), and by 0.17 eV at most.", "Energies are electronic ones, extrapolated to no smearing, with no zero-point, thermal or entropy terms and no spin–orbit coupling. They hold for this slab and coverage, and the slab's size wasn't varied for this case."], "doubts": ["Some of these results are doubtful; see the notes after them."], "reacting_bonds": {"site_and_mechanism": "at an OH bonded to one Ga, with that group's own hydrogen", "bonds_to_form": ["H102–N118", "Sn106–O66"], "bonds_to_break": ["O66–H102"], "bonds_free_to_break_or_stay": ["Sn106–N118"]}, "outcome": "One saddle was found on the path. The path's largest rise is from the path's end to the products apart.", "values": [{"quantity": "barrier", "definition": "The energy of the saddle less that of the adsorbed complex. The path itself starts 0.04 eV above the latter, and no barrier between those two was calculated.", "eV": {"r²SCAN+rVV10": 0.13, "HSE06-D3(BJ)": 0.24, "rev-vdW-DF2": 0.14, "RPBE": 0.28}, "agreement": "The slab's 3 methods with dispersion span 0.11 eV, or 85% of r²SCAN+rVV10's value.", "zero_point_term_to_add_eV": {"r²SCAN+rVV10": -0.09}}, {"quantity": "saddle's energy from the gas", "definition": "The energy of the saddle less that of the reactants apart. It's negative where the saddle lies below the gas's level.", "eV": {"r²SCAN+rVV10": -1.58, "HSE06-D3(BJ)": -1.42, "rev-vdW-DF2": -1.31, "RPBE": 1.05}, "agreement": "The slab's 3 methods with dispersion agree on the sign, and span 0.27 eV, or 17% of r²SCAN+rVV10's value. RPBE, without dispersion, has the opposite sign to r²SCAN+rVV10."}, {"quantity": "reverse barrier", "definition": "The energy of the saddle less that of the path's end.", "eV": {"r²SCAN+rVV10": 0.78, "HSE06-D3(BJ)": 0.77, "rev-vdW-DF2": 0.71, "RPBE": 0.67}, "agreement": "The slab's 3 methods with dispersion span 0.07 eV, or 9% of r²SCAN+rVV10's value.", "zero_point_term_to_add_eV": {"r²SCAN+rVV10": -0.13}}, {"quantity": "largest rise", "definition": "Each method's own largest rise from one state to a later one, between the reactants and the products, among the states that it calculated. In r²SCAN+rVV10 it's from the path's end to the products apart.", "eV": {"r²SCAN+rVV10": 0.57, "HSE06-D3(BJ)": 0.59, "rev-vdW-DF2": 0.52, "RPBE": 1.05}, "agreement": "The slab's 3 methods with dispersion span 0.07 eV, or 12% of r²SCAN+rVV10's value.", "zero_point_term_to_add_eV": {"r²SCAN+rVV10": -0.03}}, {"quantity": "adsorption energy", "definition": "The energy of the adsorbed complex less that of the reactants apart. It's negative where the gas binds, before it reacts. Only places near the reacting sites were searched.", "eV": {"r²SCAN+rVV10": -1.71, "HSE06-D3(BJ)": -1.65, "rev-vdW-DF2": -1.45, "RPBE": 0.77}, "agreement": "The slab's 3 methods with dispersion agree on the sign, and span 0.26 eV, or 15% of r²SCAN+rVV10's value. RPBE, without dispersion, has the opposite sign to r²SCAN+rVV10."}, {"quantity": "reaction energy", "definition": "The energy of the products apart less that of the reactants apart. It's negative where the step releases energy. The surface after was relaxed from this path's end, and may not be in its lowest form.", "eV": {"r²SCAN+rVV10": -1.79, "HSE06-D3(BJ)": -1.6, "rev-vdW-DF2": -1.5, "RPBE": 0.33}, "agreement": "The slab's 3 methods with dispersion agree on the sign, and span 0.29 eV, or 16% of r²SCAN+rVV10's value. RPBE, without dispersion, has the opposite sign to r²SCAN+rVV10."}, {"quantity": "reaction energy to the lowest product found", "definition": "The same equation's energy, to the lowest product of a separate search over sites and conformers, which a learned potential proposed and DFT relaxed. No path to that product was calculated. This case's series take this value. Its route or site, before it relaxed: at an OH bonded to one Ga and one In, with that group's own hydrogen. In it O82 is bonded to Ga84, Sn106 and In63; Sn106 is bonded to O82, N127, O69, C108 and N136.", "eV": {"r²SCAN+rVV10": -2.27, "HSE06-D3(BJ)": -2.14, "rev-vdW-DF2": -2.0, "RPBE": -0.67}, "agreement": "The slab's 3 methods with dispersion agree on the sign, and span 0.27 eV, or 12% of r²SCAN+rVV10's value. RPBE, without dispersion, has the same sign as r²SCAN+rVV10."}, {"quantity": "reaction energy before anything leaves", "definition": "The energy of the path's end less that of the reactants apart.", "eV": {"r²SCAN+rVV10": -2.36, "HSE06-D3(BJ)": -2.19, "rev-vdW-DF2": -2.02, "RPBE": 0.38}, "agreement": "The slab's 3 methods with dispersion agree on the sign, and span 0.34 eV, or 14% of r²SCAN+rVV10's value. RPBE, without dispersion, has the opposite sign to r²SCAN+rVV10."}, {"quantity": "desorption energy of what leaves", "definition": "The energy of the products apart less that of the path's end. It includes the surface's relaxation afterwards, and no barrier to it was searched for.", "eV": {"r²SCAN+rVV10": 0.57, "HSE06-D3(BJ)": 0.59, "rev-vdW-DF2": 0.52, "RPBE": -0.04}, "agreement": "The slab's 3 methods with dispersion agree on the sign, and span 0.07 eV, or 12% of r²SCAN+rVV10's value. RPBE, without dispersion, has the opposite sign to r²SCAN+rVV10.", "zero_point_term_to_add_eV": {"r²SCAN+rVV10": -0.03}}], "rate_constants": {"about": "log₁₀ of rates in s⁻¹ over one saddle at one site, by harmonic transition-state theory. Each takes its method's energies, and r²SCAN+rVV10's quantum vibrations of the atoms that the zero-point terms cover, with those under 50 cm⁻¹ raised to that. The spread is that of the methods with dispersion. It isn't the whole error, since tunnelling, other paths, anharmonic motion and the other atoms' entropy are left out. None is given where a barrier is too low for the theory, or from a molecule that the method binds by under 3kT. They haven't been checked against measurements, and aren't rates of growth or etching.", "tables": [{"of": "From the adsorbed complex over the saddle. The molecule can desorb instead, so this doesn't rank gases by how readily they react. Another stretch of the step rises by more than this barrier, so the whole step can be slower.", "rates": [{"celsius": 100, "log10_per_second": {"r²SCAN+rVV10": null, "HSE06-D3(BJ)": 10.8, "rev-vdW-DF2": null, "RPBE": null}}, {"celsius": 200, "log10_per_second": {"r²SCAN+rVV10": null, "HSE06-D3(BJ)": 11.2, "rev-vdW-DF2": null, "RPBE": null}}, {"celsius": 300, "log10_per_second": {"r²SCAN+rVV10": null, "HSE06-D3(BJ)": 11.5, "rev-vdW-DF2": null, "RPBE": null}}, {"celsius": 400, "log10_per_second": {"r²SCAN+rVV10": null, "HSE06-D3(BJ)": 11.8, "rev-vdW-DF2": null, "RPBE": null}}]}, {"of": "Backwards from the path's end over the saddle. The molecule can desorb instead, so this doesn't rank gases by how readily they react.", "rates": [{"celsius": 100, "log10_per_second": {"r²SCAN+rVV10": 2.8, "HSE06-D3(BJ)": 2.9, "rev-vdW-DF2": 3.8, "RPBE": null}, "spread_in_decades": 1.0}, {"celsius": 200, "log10_per_second": {"r²SCAN+rVV10": 4.7, "HSE06-D3(BJ)": 4.8, "rev-vdW-DF2": 5.5, "RPBE": null}, "spread_in_decades": 0.8}, {"celsius": 300, "log10_per_second": {"r²SCAN+rVV10": 5.9, "HSE06-D3(BJ)": 6.0, "rev-vdW-DF2": 6.6, "RPBE": null}, "spread_in_decades": 0.7}, {"celsius": 400, "log10_per_second": {"r²SCAN+rVV10": 6.8, "HSE06-D3(BJ)": 6.8, "rev-vdW-DF2": 7.3, "RPBE": null}, "spread_in_decades": 0.5}]}]}, "notes": ["HSE06-D3(BJ)'s exact exchange is on VASP's coarser grid (PRECFOCK = Fast). "], "states": {"about": "All of these are r²SCAN+rVV10's, unless a key names another method. An atom's number is its place in the cell, and a bonded neighbour is any atom within about 1.3 times the sum of the covalent radii, which at a saddle can be a mere contact. Energies count from the surface before the step, with any arriving gas far away. An imaginary wavenumber is from DFT's curvature along a direction that the optimiser's model gave, so its size is roughly a lower limit. Stiff vibrations are the harmonic ones above 1300 cm⁻¹, of the atoms around the reacting bonds alone. A slab's gap and edges are those of the whole thin slab at its k-points, surface states and underside included, so they aren't the material's own. Where a molecule has no bound empty level, its LUMO is a state of its box. The dipole is the whole cell's, and is positive where its positive end is on top. Bader's charges are from VASP's smooth valence density, in basins that critic2 found, and in tests lay up to 0.23 e from those of our DFT code (about 6% of Si's, and 10% of H's). Bader's charges are left out where their basins were doubtful, and on a slab with covalent bonds between like atoms, where their signs can mislead. Hirshfeld's are on another scale, and are usually several times smaller. ", "in_order": [{"state": "the surface before the step", "is": "a minimum", "lengths_Å": {"O66–H102": 0.97}, "stiff_vibrations_per_cm": [3694], "bonded_neighbours_Å": {"O66": "H102 0.97, Ga81 1.79", "H102": "O66 0.97"}, "bader_charges_e": {"O66": -1.27, "H102": 0.64}, "hirshfeld_charges_e": {"O66": -0.37, "H102": 0.11}, "gap_eV": {"r²SCAN+rVV10": 1.87, "HSE06-D3(BJ)": 3.0}, "band_edges_from_the_vacuum_eV": {"r²SCAN+rVV10": {"highest_filled": -5.87, "lowest_empty": -4.0}, "HSE06-D3(BJ)": {"highest_filled": -6.69, "lowest_empty": -3.68}}, "dipole_e_Å": -0.35}, {"state": "the arriving gas", "is": "a molecule of SnC₉H₂₅N₃", "lengths_Å": {"Sn106–N118": 2.03}, "bonded_neighbours_Å": {"Sn106": "N118 2.03, N127 2.04, N136 2.05, C108 2.17", "N118": "C117 1.45, C119 1.45, Sn106 2.03"}, "hirshfeld_charges_e": {"Sn106": 0.61, "N118": -0.2}, "homo_lumo_gap_eV": {"r²SCAN+rVV10": 3.98, "HSE06-D3(BJ)": 4.62}}, {"state": "the adsorbed complex", "is": "a minimum off the path, the lowest that was found with the gas whole, which may lie at another site", "energy_eV": -1.71, "lengths_Å": {"Sn106–N118": 2.08, "Sn106–O66": 2.52, "N136–H105": 1.56}, "bonded_neighbours_Å": {"O66": "H102 0.98, Ga81 1.80, Sn106 2.52", "H105": "O76 1.06", "Sn106": "N118 2.08, N136 2.10, N127 2.10, C108 2.18, O66 2.52", "N118": "C117 1.45, C119 1.45, Sn106 2.08", "N136": "C137 1.47, C135 1.47, Sn106 2.10"}, "bader_charges_e": {"O66": -1.33, "H105": 0.62, "Sn106": 1.94, "N118": -1.29, "N136": -1.24, "sum over the atoms from the gas": 0.12}, "hirshfeld_charges_e": {"O66": -0.31, "H105": 0.08, "Sn106": 0.62, "N118": -0.22, "N136": -0.14}, "gap_eV": {"r²SCAN+rVV10": 0.8, "HSE06-D3(BJ)": 1.72}, "dipole_e_Å": -0.2}, {"state": "the path's start", "is": "a minimum", "energy_eV": -1.67, "lengths_Å": {"H102–N118": 1.88, "Sn106–O66": 2.4, "O66–H102": 0.98, "Sn106–N118": 2.12}}, {"state": "the saddle", "is": "a saddle", "energy_eV": -1.58, "lengths_Å": {"H102–N118": 1.38, "Sn106–O66": 2.22, "O66–H102": 1.13, "Sn106–N118": 2.22}, "angles_deg": {"O66–H102–N118": 140, "Sn106–N118–H102": 75, "H102–O66–Sn106": 79, "N118–Sn106–O66": 64}, "imaginary_wavenumber_per_cm": 546, "bonded_neighbours_Å": {"O66": "H102 1.13, Ga81 1.79, Sn106 2.22", "H102": "O66 1.13", "Sn106": "N127 2.09, N136 2.11, N118 2.22, O66 2.22, C108 2.22", "N118": "C119 1.45, C117 1.46, Sn106 2.22"}, "bader_charges_e": {"O66": -1.31, "H102": 0.6, "Sn106": 1.98, "N118": -1.24}, "hirshfeld_charges_e": {"O66": -0.33, "H102": 0.07, "Sn106": 0.63, "N118": -0.15}, "gap_eV": {"r²SCAN+rVV10": 1.46, "HSE06-D3(BJ)": 2.34}, "dipole_e_Å": 0.1}, {"state": "the path's end", "is": "a minimum", "energy_eV": -2.36, "lengths_Å": {"H102–N118": 1.02, "Sn106–O66": 1.94, "O66–H102": 2.59, "Sn106–N118": 3.57}, "bonded_neighbours_Å": {"O66": "Ga81 1.79, Sn106 1.94", "H102": "N118 1.02", "Sn106": "O66 1.94, N136 2.08, N127 2.16, C108 2.17", "N118": "H102 1.02, C119 1.45, C117 1.45"}, "bader_charges_e": {"O66": -1.24, "H102": 0.46, "Sn106": 1.94, "N118": -1.16}, "hirshfeld_charges_e": {"O66": -0.38, "H102": 0.08, "Sn106": 0.65, "N118": -0.15}, "gap_eV": {"r²SCAN+rVV10": 1.78, "HSE06-D3(BJ)": 2.8}, "dipole_e_Å": 0.16, "other_bonds_since_the_reactants": "Ga70–N127 formed"}, {"state": "the surface after the step", "is": "a minimum", "lengths_Å": {"Sn106–O66": 1.95}, "stiff_vibrations_per_cm": [3009], "bonded_neighbours_Å": {"O66": "Ga81 1.80, Sn106 1.95", "Sn106": "O66 1.95, N136 2.09, N127 2.14, C108 2.17"}, "bader_charges_e": {"O66": -1.24, "Sn106": 1.94}, "hirshfeld_charges_e": {"O66": -0.4, "Sn106": 0.65}, "gap_eV": {"r²SCAN+rVV10": 1.85, "HSE06-D3(BJ)": 2.96}, "band_edges_from_the_vacuum_eV": {"r²SCAN+rVV10": {"highest_filled": -4.97, "lowest_empty": -3.12}, "HSE06-D3(BJ)": {"highest_filled": -5.77, "lowest_empty": -2.82}}, "dipole_e_Å": 0.2, "other_bonds_since_the_reactants": "Ga70–N127 formed"}, {"state": "the leaving gas", "is": "a molecule of C₂H₇N", "lengths_Å": {"H102–N118": 1.01}, "bonded_neighbours_Å": {"H102": "N118 1.01", "N118": "H102 1.01, C117 1.45, C119 1.45"}, "bader_charges_e": {"H102": 0.4, "N118": -1.14}, "hirshfeld_charges_e": {"H102": 0.1, "N118": -0.17}, "homo_lumo_gap_eV": {"r²SCAN+rVV10": 5.13, "HSE06-D3(BJ)": 5.61}}]}, "structures": {"about": "Positions in Å of the reacting groups and the atoms that hold them, with the vacuum along +z. The slab is periodic in its plane, so two bonded atoms may be printed a cell apart. The minima and saddles are r²SCAN+rVV10's.", "the path's start": "O66 7.49 6.03 18.10; Ga70 8.39 3.39 15.10; Ga81 8.61 6.40 16.73; H102 7.83 6.15 19.02; Sn106 5.99 4.41 19.03; C107 3.29 2.75 19.52; C108 4.53 3.24 20.25; C109 5.18 2.09 21.00; H110 3.53 1.98 18.78; H111 2.58 2.30 20.23; H112 2.75 3.55 18.99; H113 4.23 4.01 20.98; H114 5.36 1.24 20.34; H115 4.51 1.72 21.79; H116 6.13 2.35 21.48; C117 6.13 6.81 20.82; N118 6.88 5.59 20.54; C119 7.21 4.90 21.78; H120 5.16 6.62 21.32; H121 6.71 7.46 21.50; H122 5.94 7.36 19.90; H123 6.32 4.60 22.37; H124 7.80 4.00 21.58; H125 7.81 5.56 22.43; C126 8.67 3.07 18.70; N127 7.33 3.12 18.11; C128 6.81 1.77 17.91; H129 9.36 2.56 18.01; H130 8.70 2.51 19.65; H131 9.04 4.08 18.89; H132 5.77 1.82 17.58; H133 6.87 1.15 18.82; H134 7.37 1.26 17.12; C135 3.62 6.11 18.29; N136 4.63 5.26 17.65; C137 5.17 5.97 16.49; H138 2.76 6.23 17.62; H139 4.01 7.11 18.53; H140 3.25 5.65 19.22; H141 5.96 5.39 16.00; H142 4.37 6.11 15.75; H143 5.57 6.96 16.75", "the saddle": "O66 7.53 6.00 18.13; Ga70 8.39 3.39 15.11; Ga81 8.61 6.39 16.76; H102 7.58 6.23 19.24; Sn106 6.05 4.55 18.93; C107 3.49 2.81 19.63; C108 4.66 3.50 20.31; C109 5.41 2.54 21.23; H110 3.81 1.98 19.00; H111 2.81 2.39 20.39; H112 2.90 3.49 19.01; H113 4.28 4.34 20.92; H114 5.79 1.68 20.67; H115 4.73 2.14 22.00; H116 6.25 3.01 21.74; C117 6.03 7.05 20.76; N118 6.92 5.95 20.41; C119 7.61 5.42 21.58; H120 5.17 6.74 21.38; H121 6.58 7.81 21.33; H122 5.65 7.53 19.85; H123 6.91 5.07 22.36; H124 8.25 4.58 21.29; H125 8.24 6.20 22.03; C126 8.64 3.02 18.67; N127 7.32 3.13 18.07; C128 6.72 1.81 17.91; H129 9.31 2.46 18.01; H130 8.64 2.51 19.65; H131 9.06 4.03 18.82; H132 5.70 1.90 17.53; H133 6.70 1.22 18.84; H134 7.28 1.23 17.17; C135 3.58 6.13 18.19; N136 4.63 5.31 17.57; C137 5.16 6.03 16.41; H138 2.72 6.22 17.52; H139 3.94 7.15 18.42; H140 3.22 5.67 19.12; H141 5.96 5.46 15.92; H142 4.36 6.17 15.67; H143 5.55 7.02 16.68", "the path's end": "O66 7.76 6.20 18.26; Ga70 8.38 3.38 15.35; Ga81 8.72 6.46 16.76; H102 6.27 8.23 18.85; Sn106 6.48 4.75 18.48; C107 4.83 3.20 20.55; C108 5.85 4.33 20.51; C109 6.99 4.12 21.50; H110 5.30 2.23 20.38; H111 4.35 3.16 21.54; H112 4.03 3.31 19.81; H113 5.35 5.29 20.74; H114 7.50 3.17 21.32; H115 6.59 4.08 22.52; H116 7.73 4.92 21.46; C117 4.90 9.03 20.10; N118 5.90 8.03 19.78; C119 7.00 8.04 20.74; H120 4.40 8.76 21.04; H121 5.32 10.04 20.23; H122 4.15 9.07 19.31; H123 6.64 7.70 21.72; H124 7.79 7.37 20.40; H125 7.43 9.05 20.88; C126 8.90 3.12 18.39; N127 7.67 3.19 17.57; C128 6.94 1.92 17.72; H129 9.58 2.38 17.96; H130 8.69 2.83 19.43; H131 9.39 4.10 18.39; H132 5.96 1.99 17.24; H133 6.81 1.65 18.78; H134 7.48 1.10 17.24; C135 3.75 5.91 18.14; N136 4.80 5.24 17.36; C137 5.19 6.10 16.23; H138 2.90 6.13 17.49; H139 4.11 6.85 18.59; H140 3.39 5.26 18.94; H141 5.99 5.64 15.63; H142 4.33 6.24 15.56; H143 5.52 7.09 16.57"}, "notes_on_the_results": {"doubts": ["One of the potential's lowest adsorbed complexes reacted as DFT relaxed it, by this step or another, so there may be a way with no barrier, or a deeper well before the saddle."]}, "run_times": ["search for the step's paths with the learned potential PET-MAD and D3(BJ) (143 atoms): 8,781 s on 16 vCPUs (AMD EPYC).", "first guesses at the step's saddles with the learned potential PET-MAD and D3(BJ) (143 atoms): 864 s on 16 vCPUs (AMD EPYC).", "searches for saddles and their ends with a learned potential, and not DFT, 3 runs (143 atoms): 53 to 371 s each on one shared H100.", "turning groups about their bonds, with no energies: 4 s on 4 vCPUs (AMD EPYC).", "relaxations with a learned potential, and not DFT, 2 runs (133 to 143 atoms): 37 to 62 s each on one shared H100.", "checks of the proposed structures with the learned potential PET-MAD and D3(BJ), 2 runs (143 atoms): 65 to 398 s each on 8 vCPUs (AMD EPYC, Intel Xeon).", "r²SCAN+rVV10 relaxation in VASP, with the learned potential PET-MAD choosing the steps, 10 runs (105 to 143 atoms): 792 to 3,899 s each on 32 vCPUs (AMD EPYC, Intel Xeon).", "r²SCAN+rVV10 single point in VASP, after a rough start in RPBE, 13 runs (105 to 143 atoms): 679 to 1,211 s each on 32 vCPUs (AMD EPYC, Intel Xeon).", "r²SCAN+rVV10 relaxation of a molecule in VASP, with the learned potential PET-MAD choosing the steps, 3 runs (10 to 38 atoms): 175 to 2,268 s each on 8 vCPUs (AMD EPYC).", "r²SCAN+rVV10 single point of a molecule in VASP, after a rough start in RPBE, 3 runs (10 to 38 atoms): 115 to 1,010 s each on 8 vCPUs (AMD EPYC).", "r²SCAN+rVV10 search for saddles and their ends in VASP, with the learned potential PET-MAD choosing the steps (143 atoms): 38,070 s on 32 vCPUs (AMD EPYC).", "search for the lowest product with the learned potential PET-MAD and D3(BJ) (143 atoms): 1,020 s on 16 vCPUs (AMD EPYC).", "rev-vdW-DF2 single point in VASP, after a rough start in RPBE, 6 runs (105 to 143 atoms): 769 to 6,931 s each on 16 vCPUs (AMD EPYC, Intel Xeon).", "RPBE single point in VASP, after a rough start in RPBE, 6 runs (105 to 143 atoms): 434 to 872 s each on 16 vCPUs (AMD EPYC).", "HSE06-D3(BJ) single point in VASP, after a rough start in RPBE, 6 runs (105 to 143 atoms): 1,238 to 2,046 s each on 32 vCPUs (AMD EPYC, Intel Xeon).", "rev-vdW-DF2 single point of a molecule in VASP, after a rough start in RPBE, 2 runs (10 to 38 atoms): 44 to 5,560 s each on 8 vCPUs (AMD EPYC, Intel Xeon).", "RPBE single point of a molecule in VASP, after a rough start in RPBE, 2 runs (10 to 38 atoms): 24 to 3,100 s each on 8 vCPUs (AMD EPYC, Intel Xeon).", "HSE06-D3(BJ) single point of a molecule in VASP, after a rough start in RPBE, 2 runs (10 to 38 atoms): 53 to 267 s each on 8 vCPUs (AMD EPYC, Intel Xeon).", "r²SCAN+rVV10 force constants by finite differences in VASP, 5 runs (105 to 143 atoms): 4,978 to 29,405 s each on 32 vCPUs (AMD EPYC, Intel Xeon).", "r²SCAN+rVV10 force constants by finite differences in VASP, 2 runs (10 to 38 atoms): 2,309 to 8,387 s each on 8 vCPUs (AMD EPYC, Intel Xeon)."]}